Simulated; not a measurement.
{"formula": "BiInSe2", "space_group": "R-3m", "property": "orbital make-up of the electronic states", "method": {"name": "r²SCAN+rVV10, with Löwdin's projections of the states", "program": "our DFT code", "known_error": "In our tests on 61 crystals, our DFT code and VASP agreed within 0.05 eV on a centre and 1 point on a share nine times in ten, but another choice of orbitals often changes a share by 10 to 60% of itself, and typically moves a centre by 0.1 eV, or by 0.3 for an early metal's d and 0.7 for a metal's p."}, "notes": ["Our DFT code projects the states on free atoms' orbitals, made orthogonal by Löwdin's method, and our own script averages over energy, so counts and shares are approximate.", "A shell's centre is the mean energy of the middle 80% of its filled states, over all its element's atoms, and its marks are the means around their 10% and 90% points. Its count includes its share of the bonds, so a formally empty shell has one too.", "Energies are from the Fermi level, and states are counted down to −17 eV. A shell may have gaps between its marks, so its centre is a mean and needn't be a level. Weight in a distant band can pull a mark far out, and the centre too.", "Densities of states are of both spins, and are converged to about 5%, except beside narrow peaks and in dips. Those at the Fermi level are averaged over about 0.1 eV, so beside a steep edge they take in its tail.", "The rest of the states lies in shells that aren't named, such as most elements' outer s, or in no orbital, as between the atoms.", "These states are calculated without spin–orbit coupling, which would split Bi 6p, In 5p and Se 4p.", "The remaining notes are on the crystal's structure and ground state.", "The ground state's two gaps alone don't show whether spin–orbit coupling has inverted the bands."], "caution": "The crystal's structure or ground state is in some doubt; see the notes after the results.", "structure": {"cell": {"a": 4.256, "c": 21.459}, "sites": [["Bi", "3a", 0, 0, 0], ["In", "3b", 0, 0, 0.5], ["Se", "6c", 0, 0, 0.2549]], "relaxed_in": "r²SCAN+rVV10", "starting_structure": "a calculated one from the Alexandria database"}, "values": {"filled_shells": {"Bi 6s": {"electrons_per_atom": 2.0, "centre_eV": -11.14, "lower_mark_eV": -14.3, "upper_mark_eV": -5.1}, "Bi 6p": {"electrons_per_atom": 2.4, "centre_eV": null, "lower_mark_eV": null, "upper_mark_eV": -1.3}, "In 5s": {"electrons_per_atom": 1.7, "centre_eV": -3.84, "lower_mark_eV": -6.4, "upper_mark_eV": -0.7}, "In 5p": {"electrons_per_atom": 1.2, "centre_eV": null, "lower_mark_eV": null, "upper_mark_eV": -1.9}, "Se 4p": {"electrons_per_atom": 4.5, "centre_eV": -3.49, "lower_mark_eV": -6.0, "upper_mark_eV": -1.6}}, "states_at_the_fermi_level_per_eV_per_atom": 0.027, "mean_states_per_eV_per_atom_in_ranges_from_the_fermi_level": {"−1.5 to 0 eV": 0.31, "−0.3 to 0 eV": 0.065, "0 to 0.3 eV": 0.031, "0 to 1.5 eV": 0.41}, "shares_at_the_fermi_level_percent": {"Se 4p": 33, "Bi 6p": 23, "In 5s": 22, "In 5p": 10, "Bi 6s": 2, "the rest": 10}, "states_at_the_fermi_level_per_eV_per_atom_of_its_element": {"Bi 6s": 0.002, "Bi 6p": 0.024, "In 5s": 0.024, "In 5p": 0.011, "Se 4p": 0.018}}, "ground_state": {"method": "r²SCAN+rVV10", "program": "our DFT code", "energy_above_hull_meV_per_atom": 90, "magnetic_order": "none"}, "notes_on_the_results": {"notes": ["Part of Bi 6p lies far down, among the s bands, which pull its lower mark down to −10.5 eV, and can pull its centre too, which comes out at −4.33 eV, so neither is given as a value.", "Part of In 5p lies far down, among the s bands, which pull its lower mark down to −14.1 eV, and can pull its centre too, which comes out at −5.59 eV, so neither is given as a value.", "Within 1.5 eV of the Fermi level the density of states, per eV and atom and averaged over about 0.1 eV, is highest (0.86) at +1.40 eV. Within 1.5 eV of the Fermi level it is lowest (0.013) at +0.05 eV.", "The remaining notes are on the crystal's structure and ground state.", "The ground state's bands, in r²SCAN+rVV10, touch or overlap only slightly, and that functional can close a real gap."]}, "run_times": {"this_property": ["Our DFT code, r²SCAN+rVV10 single point with density of states (4 atoms, 8×8×8 k-mesh, 18×18×18 k-mesh for the density of states): 14 s on 16 vCPUs (AMD EPYC)."]}}